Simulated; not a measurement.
{"formula": "Ba2Pt5Cu5", "space_group": "Pmmm", "property": "optical response and colour of a metal", "method": {"name": "r²SCAN", "program": "dft", "known_error": "In our tests on 21 metals, its reflectance near 633 nm missed the measured one by 4 percentage points in the median, but by 19 to 28 in copper, TiN and AuAl₂, and in an earlier test by 38 in VN."}, "notes": ["The spectrum is that of independent particles, without local fields or spin–orbit coupling. The free electrons' damping isn't calculated, but taken as 0.1 eV. The transitions between bands are smeared by 0.1 eV, and their lifetimes, which would smooth peaks and dips, are left out.", "A reflectance is a flat surface's at normal incidence, and the colour is that of its mirror reflection in daylight. They and ε are means over polarisations. The film is free-standing and has that mean ε, and the sunlight is AM1.5G. The sphere is far smaller than the wavelength, and a value for a range is a mean over photon energy.", "r²SCAN puts the filled d bands of Cu too high, so any transitions from them begin too low, in a true metal by some tenths of an eV.", "The lowest plasmon is taken as the first energy at which ε₁ rises through zero with an ε₂ under 2, or under 5 if that zero is sharp. The strongest peak of energy loss can lie far higher. Over 8 eV ε₁ often grazes zero, so the plasmon can be many eV wide, and another zero could have counted. Its energy hasn't been tested against measurement."], "structure": {"cell": {"a": 4.085, "b": 5.563, "c": 9.355}, "sites": [["Ba", "1a", 0, 0, 0], ["Ba", "1g", 0, 0.5, 0.5], ["Pt", "1d", 0.5, 0, 0.5], ["Pt", "4v", 0.5, 0.2524, 0.2437], ["Cu", "1f", 0.5, 0.5, 0], ["Cu", "2q", 0, 0, 0.3315], ["Cu", "2r", 0, 0.5, 0.1598]], "relaxed_in": "r²SCAN", "starting_structure": "a calculated one from the Alexandria database"}, "values": {"unscreened_plasma_energy_of_free_electrons_eV": 3.68, "least_unscreened_plasma_energy_over_polarisations_eV": 3.27, "polarisation_of_plasmon_and_onset": "along a", "lowest_plasmon_eV": 22.01, "interband_onset_eV": null, "reflectance_percent": {"450 nm": 56, "550 nm": 58, "633 nm": 59, "650 nm": 58}, "permittivity_at_633_nm": {"ε1": 0.9, "ε2": 28}, "interband_ε2": {"0.5 eV": 11, "0.75 eV": 12, "1 eV": 13, "1.25 eV": 22, "1.5 eV": 32, "2 eV": 27, "3 eV": 13, "5 eV": 6.1}, "colour_CIELAB": {"L*": 81, "a*": 0, "b*": 2, "C*": 2}, "sunlight_absorbed_by_an_opaque_piece_percent": 45, "daylight_through_a_10_nm_film_percent": 19, "width_of_hyperbolic_range_eV": 0.0, "absorption_of_a_small_sphere_in_water_um2_per_um3": {"400 to 700 nm": 15, "700 to 1350 nm": 3.5}, "mean_interband_ε2_from_800_to_2500_nm": 18}, "ground_state": {"method": "r²SCAN", "program": "dft", "energy_above_hull_meV_per_atom": 0, "magnetic_order": "none"}, "notes_on_the_results": {"notes": ["The free electrons' plasma energy is 3.68 eV (4.2 along a, 3.5 along b and 3.3 along c). The plasmon is given for light polarised along a, where the crystal conducts best. That polarisation's ε₁ first rises through zero at 0.74 eV, but with an ε₂ of 18 that is too damped to count as a plasmon. The lowest zero that is sharp, or has little loss, is the plasmon at 22.01 eV.", "Up to 8 eV, the mean ε₂ of the transitions between bands has a local peak of 31 at 1.5 eV. For light polarised along a, the ε₂ of the transitions between bands is already over 1 at 0.3 eV, the lowest energy that is looked at, so no onset is given. A clear window, in which it stays under 1 just above the plasmon, is looked for only where the plasmon lies under 5 eV.", "At 633 nm, by axis, ε is −3.4 + 29i along a, 1.3 + 30i along b and 4.8 + 25i along c. Depending on the polarisation, it reflects 62% along a, 59% along b and 55% along c, a contrast of 7 points.", "The absorption of a small sphere of it in water has no strong, clear peak between 0.5 and 5 eV, but rises to 68 μm² per μm³ by 5 eV. The sphere's plasmon needs ε₁ near −3.5 and a small ε₂.", "From 7.07 eV to 8 eV, the highest that is looked at, ε₁ is negative for one polarisation and positive for another, and that is the widest of several such stretches. But to count as hyperbolic it has to be larger in size than ε₂ in both, and no such range is 0.05 eV wide. Within that stretch it comes nearest at 7.74 eV, where ε is 0.30 + 3.7i along a, −0.17 + 4.0i along b and −0.35 + 4.2i along c."]}, "run_times": {"this_property": ["r²SCAN single point with independent-particle optics (12 atoms, 288 k-points, 144-point k-mesh for the optics, 202 bands, k·p interpolation between the k-points): 3.0 min on 4 vCPUs (AMD EPYC)."]}}